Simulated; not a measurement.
{"formula": "Mg2PtGa", "space_group": "P6_3/mmc", "property": "orbital make-up of the electronic states", "method": {"name": "r²SCAN, with Löwdin's projections of the states", "program": "our DFT code", "known_error": "In our tests on 61 crystals, our DFT code and VASP agreed within 0.05 eV on a centre and 1 point on a share nine times in ten, but another choice of orbitals often changes a share by 10 to 60% of itself, and typically moves a centre by 0.1 eV, or by 0.3 for an early metal's d and 0.7 for a metal's p."}, "notes": ["Our DFT code projects the states on free atoms' orbitals, made orthogonal by Löwdin's method, and our own script averages over energy, so counts and shares are approximate.", "A shell's centre is the mean energy of the middle 80% of its filled states, over all its element's atoms, and its marks are the means around their 10% and 90% points. Its count includes its share of the bonds, so a formally empty shell has one too.", "Energies are from the Fermi level, and states are counted down to −12 eV, or −17 for Ga 4s and Ga 4p. A shell may have gaps between its marks, so its centre is a mean and needn't be a level. Weight in a distant band can pull a mark far out, and the centre too.", "Densities of states are of both spins, and are converged to about 5%, except beside narrow peaks and in dips. Those at the Fermi level are averaged over about 0.1 eV, so beside a steep edge they take in its tail.", "The rest of the states lies in shells that aren't named, such as most elements' outer s, or in no orbital, as between the atoms. Most metals' empty p shells aren't projected on, so their neighbours' counts and shares take in part of that weight.", "These states are calculated without spin–orbit coupling, which would split Pt 5d."], "structure": {"cell": {"a": 4.357, "c": 8.615}, "sites": [["Mg", "4f", "1/3", "2/3", 0.583], ["Pt", "2c", "1/3", "2/3", 0.25], ["Ga", "2b", 0, 0, 0.25]], "relaxed_in": "r²SCAN", "starting_structure": "a calculated one from the Open Quantum Materials Database"}, "values": {"filled_shells": {"Pt 5d": {"electrons_per_atom": 9.2, "centre_eV": -3.73, "lower_mark_eV": -4.9, "upper_mark_eV": -2.4}, "Ga 4s": {"electrons_per_atom": 1.5, "centre_eV": -6.68, "lower_mark_eV": -8.9, "upper_mark_eV": -1.7}, "Ga 4p": {"electrons_per_atom": 3.0, "centre_eV": -3.06, "lower_mark_eV": -5.9, "upper_mark_eV": -0.4}}, "states_at_the_fermi_level_per_eV_per_atom": 0.26, "mean_states_per_eV_per_atom_in_ranges_from_the_fermi_level": {"−1.5 to 0 eV": 0.39, "−0.3 to 0 eV": 0.35, "0 to 0.3 eV": 0.21, "0 to 1.5 eV": 0.17}, "shares_at_the_fermi_level_percent": {"Ga 4p": 50, "Pt 5d": 13, "Ga 4s": 5, "the rest": 32}, "states_at_the_fermi_level_per_eV_per_atom_of_its_element": {"Pt 5d": 0.14, "Ga 4s": 0.049, "Ga 4p": 0.53}}, "ground_state": {"method": "r²SCAN", "program": "our DFT code", "energy_above_hull_meV_per_atom": 0, "magnetic_order": "none"}, "notes_on_the_results": {"notes": ["Within 1.5 eV of the Fermi level the density of states, per eV and atom and averaged over about 0.1 eV, is highest (0.51) at −0.50 eV. It stays above half of that from −2.23 to +0.08 eV, which reaches beyond those 1.5 eV. Within 1.5 eV of the Fermi level it is lowest (0.14) at +0.80 eV."]}, "run_times": {"this_property": ["Our DFT code, r²SCAN single point with density of states (8 atoms, 400 k-points, 2,312-point k-mesh for the density of states): 20 s on 4 vCPUs (AMD EPYC)."]}}